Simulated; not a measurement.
{"formula": "CrSeS", "space_group": "P-6m2", "property": "magnetic ground state among collinear orders", "method": {"name": "r²SCAN+rVV10", "program": "dft", "known_error": "On insulators without a U in our tests, it told rightly whether a magnet has a net moment or is an antiferromagnet in 124 of 135, missed measured ordered moments by 0.4 μB on average, and gave an order to 9 of 22 that really have none. Its competing phases and elements may have used any of our builds. Put on one zero, their energies agreed within 0.13 meV per atom in nine of ten, but about one magnetic run in fifty ended in another state."}, "notes": ["The moments are spins alone, and a site's is that within a sphere whose radius is about 0.4 of its atom's shortest bond.", "A label such as Cr1 counts that element's sites, in the structure's order."], "caution": "Some of these results are doubtful; see the notes after them.", "structure": {"cell": {"a": 3.211, "c": 12.511}, "sites": [["Cr", "1a", 0, 0, 0], ["Cr", "1b", 0, 0, 0.5], ["Se", "2h", "1/3", "2/3", 0.1274], ["S", "2i", "2/3", "1/3", 0.3855]], "relaxed_in": "r²SCAN+rVV10", "starting_structure": "a calculated one from the Open Quantum Materials Database"}, "values": {"magnetic_order": "antiferromagnetic", "kind_of_order_is_decided_in_this_method": true, "net_moment_μB_per_formula_unit": 0.0, "site_moments_μB": {"Cr1": [2.06, -2.06], "Cr2": [1.79, -1.79], "Se": [0.06, -0.06], "S": [0.05, -0.05]}, "list_of_orders": [{"order": "the ground state's order (spins opposed in 2/3 of the Cr1–Cr1 pairs at 3.21 Å, 2/3 of the Cr2–Cr2 pairs at 3.21 Å, 1/3 of the Cr1–Cr1 pairs at 5.56 Å and all of the Cr1–Cr2 pairs at 6.26 Å)", "energy_meV_per_magnetic_atom": -209}, {"order": "spins opposed in 2/3 of the Cr1–Cr1 pairs at 3.21 Å, 2/3 of the Cr2–Cr2 pairs at 3.21 Å, 2/3 of the Cr1–Cr1 pairs at 5.56 Å and none of the Cr1–Cr2 pairs at 6.26 Å", "energy_meV_per_magnetic_atom": -170}, {"order": "spins opposed in 2/3 of the Cr1–Cr1 pairs at 3.21 Å, 2/3 of the Cr2–Cr2 pairs at 3.21 Å, 2/3 of the Cr1–Cr1 pairs at 5.56 Å and all of the Cr1–Cr2 pairs at 6.26 Å", "energy_meV_per_magnetic_atom": -167}, {"order": "parallel spins", "energy_meV_per_magnetic_atom": 0}]}, "ground_state": {"method": "r²SCAN+rVV10", "program": "dft", "energy_above_hull_meV_per_atom": 214}, "notes_on_the_results": {"notes": ["By their coarse meshes of k-points, the list's energies can be several meV off.", "Spins are opposed in 2/3 of the Cr1–Cr1 pairs at 3.21 Å and in 2/3 of the Cr2–Cr2 pairs at 3.21 Å.", "This is the lowest state found from 29 collinear starts. The list's distances and energies, per Cr, are from rougher runs with fewer k-points, on one structure close to the final one. With the two compared states relaxed and with the full k-points, this state lies 215 meV per Cr below the state without moments. The list leaves out further states, from −80 up.", "By our own fit to the orders' energies, the Cr1–Cr1 pairs at 3.21 Å favour opposed spins, yet this order has 1/3 of them parallel. So a non-collinear order, which this search leaves out, is likely to be lower.", "In its magnetic order, a distortion strains the crystal by up to 0.6% and shifts atoms by up to 0.01 Å, which is averaged out in the structure that is given.", "Calculated moments can open a gap as narrow as this crystal's in one that is really a metal, as r²SCAN's do in TaSe₂, though a real gap may also be wider."]}}